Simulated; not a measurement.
{"formula": "Be4Si2O7(OH)2", "space_group": "Cmc2_1", "property": "band gap under pressure", "method": {"name": "r²SCAN, from cells of slightly less and more volume with the shape and atoms relaxed, at 0 K", "program": "dft", "known_error": "In our tests of r²SCAN on nine mostly stiff crystals without moments, the gap's dE/d ln V was on average 1.0 eV from the measured one and its dE/dP 7 meV per GPa, though a soft crystal's error per GPa can be many times that."}, "notes": ["The remaining notes are on the crystal's structure and ground state.", "The gap in r²SCAN is typically 20 to 30% too narrow, by our tests."], "values": {"gap_slope_with_pressure_meV_per_GPa": 101, "gap_slope_with_log_volume_eV": -7.41, "least_direct_gap_slope_with_log_volume_eV": -8.39, "hydrostatic_bulk_modulus_GPa": 73.1}, "measured": ["Measured: bulk modulus 72 GPa (bertrandite, high-pressure X-ray diffraction).", "Measured: bulk modulus 70 GPa (bertrandite, single crystal, isothermal, static compression)."], "structure": {"cell": {"a": 8.703, "b": 15.224, "c": 4.564}, "sites": [["Be", "8b", 0.1723, 0.0528, 0], ["Be", "8b", 0.1737, 0.2797, 0.4949], ["H", "4a", 0, 0.1336, 0.7932], ["H", "4a", 0, 0.1997, 0.2804], ["Si", "8b", 0.1749, 0.3859, 0.9966], ["O", "4a", 0, 0.089, 0.9438], ["O", "4a", 0, 0.2439, 0.433], ["O", "4a", 0, 0.4159, 0.9345], ["O", "8b", 0.2065, 0.2905, 0.8448], ["O", "8b", 0.2085, 0.0429, 0.3499], ["O", "8b", 0.2098, 0.3757, 0.345]], "relaxed_in": "r²SCAN", "starting_structure": "a measured one from the Crystallography Open Database"}, "ground_state": {"method": "r²SCAN", "program": "dft", "energy_above_hull_meV_per_atom": 0, "band_gap_eV": 6.62, "magnetic_order": "none"}, "notes_on_the_results": {"notes": ["With 2% less and more volume (steps of 0.02 in ln V), and the shape and atoms relaxed, the pressure changes by +1.48 and −1.45 GPa, which is a bulk modulus of 73.1 GPa. Each 1% of volume changes a by 0.28%, b by 0.48% and c by 0.25%.", "The r²SCAN gap changes by +153 meV when squeezed and by −144 meV when stretched, so dE/d ln V is −7.41 eV and dE/dP is 101.4 meV per GPa.", "The least direct gap changes by +170 meV when squeezed and by −165 meV when stretched, so its dE/d ln V is −8.39 eV and its dE/dP is 114.8 meV per GPa."]}, "run_times": {"this_property": ["r²SCAN relaxation in a fixed cell, 6 runs (34 atoms, 120 k-points): from 23 s to 46 s (both of those: 5 steps) on 16 vCPUs, summing to 3.3 min.", "r²SCAN single point with band energies, 3 runs (34 atoms, 32 k-points, bands at 33 k-points): 11 to 14 s each on 16 vCPUs (AMD EPYC), summing to 37 s.", "Together these used 63 vCPU-minutes."]}}